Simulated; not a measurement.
{"formula": "RbH2ICl8", "space_group": "P-1", "property": "band gap", "method": {"name": "HSE06, without phonons or spin–orbit coupling, but for the values that name the coupling", "program": "dft", "known_error": "In our tests on 150 semiconductors to which it gave 1 to 4 eV, HSE06 missed the measured gap by 0.3 eV on average, and was up to about 1 eV too narrow in ionic ones."}, "notes": ["The change that spin–orbit coupling makes to the gap is from HSE06 made self-consistent with it.", "In our tests on 16 gaps under 4 eV, HSE06 with the coupling was 0.2 eV narrower than measured on average, and it can be 1 eV narrower in an ionic crystal.", "Coordinates of k are in the reciprocal axes of the conventional cell."], "caution": "The crystal's structure or ground state is in some doubt; see the notes after the results.", "values": {"band_gap_eV": 3.22, "gap_type": "direct", "valence_top_at": "zone-boundary point k = (0.5, 0, 0)", "conduction_bottom_at": "zone-boundary point k = (0.5, 0, 0)", "least_direct_gap_eV": 3.22, "band_gap_with_spin_orbit_eV": 2.86, "least_direct_gap_with_spin_orbit_eV": 2.86}, "structure": {"cell": {"a": 6.273, "b": 6.209, "c": 9.021, "alpha": 78.26, "beta": 76.3, "gamma": 78.45}, "sites": [["Rb", "1a", 0, 0, 0], ["H", "2i", 0.2933, 0.5346, 0.7302], ["I", "1b", 0, 0, 0.5], ["Cl", "2i", 0.2582, 0.0859, 0.6429], ["Cl", "2i", 0.2209, 0.1724, 0.2505], ["Cl", "2i", 0.2435, 0.6349, 0.4744], ["Cl", "2i", 0.3004, 0.4815, 0.8764]], "relaxed_in": "r²SCAN+rVV10", "starting_structure": "a calculated one from the Alexandria database"}, "ground_state": {"method": "r²SCAN+rVV10", "program": "dft", "energy_above_hull_meV_per_atom": 32, "band_gap_eV": 2.7, "band_gap_with_spin_orbit_eV": 2.38, "magnetic_order": "none"}, "notes_on_the_results": {"notes": ["The conduction bands are as low at the zone-boundary point k = (0.5, 0, 0.5), to within 0.01 eV.", "The remaining notes are on the crystal's structure and ground state.", "The crystal's relaxation moved far from the starting structure."]}, "run_times": {"this_property": ["HSE06 single point with band energies, 2 runs (12 atoms): 16 s (18 k-points, bands at 3 k-points) and 25 s (32 k-points, bands at 5 k-points) on 16 vCPUs (Intel Xeon).", "HSE06+SOC single point with band energies (12 atoms, 18 k-points, bands at 3 k-points): 3.4 min on 16 vCPUs (Intel Xeon).", "Together these used 65 vCPU-minutes."]}}